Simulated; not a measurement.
{"formula": "Sc2S3", "space_group": "R-3", "property": "electric field gradients and quadrupole couplings", "method": {"name": "r²SCAN", "program": "dft", "known_error": "In our tests on 74 crystals, 83 quadrupole couplings of various elements lay typically 10% from the measured ones, and within 25% four times in five, though small ones can be far off."}, "notes": ["The gradients are for atoms at rest. Vzz is the tensor's principal value of largest size. A coupling is the size of eQVzz/h, for the isotope's tabulated quadrupole moment Q (Stone, IAEA, INDC(NDS)-0833, 2021). A site's number counts its element's sites in the structure's order.", "The remaining notes are on the crystal's structure and ground state.", "The gap in r²SCAN is typically 20 to 30% too narrow, by our tests."], "caution": "Some of these results are doubtful; see the notes after them.", "structure": {"cell": {"a": 6.425, "c": 18.255}, "sites": [["Sc", "3a", 0, 0, 0], ["Sc", "3b", 0, 0, 0.5], ["Sc", "6c", 0, 0, 0.1816], ["S", "18f", 0.0121, 0.3202, 0.0884]], "relaxed_in": "r²SCAN", "starting_structure": "a calculated one from the Alexandria database"}, "values": {"sites": {"Sc1": {"Vzz_1e21_V_per_m2": -1.68, "asymmetry": 0.0, "Vzz_axis": "along c", "isotope": "45Sc", "quadrupole_coupling_size_MHz": 8.96, "highest_NQR_line_MHz": 1.92}, "Sc2": {"Vzz_1e21_V_per_m2": -0.055, "asymmetry": 0.0, "Vzz_axis": "along c", "isotope": "45Sc", "quadrupole_coupling_size_MHz": 0.292, "highest_NQR_line_MHz": 0.063}, "Sc3": {"Vzz_1e21_V_per_m2": 0.55, "asymmetry": 0.0, "Vzz_axis": "along c", "isotope": "45Sc", "quadrupole_coupling_size_MHz": 2.9, "highest_NQR_line_MHz": 0.622}, "S": {"Vzz_1e21_V_per_m2": -1.81, "asymmetry": 0.8, "isotope": "33S", "quadrupole_coupling_size_MHz": 3.04, "highest_NQR_line_MHz": 1.68}}}, "ground_state": {"method": "r²SCAN", "program": "dft", "energy_above_hull_meV_per_atom": 22, "magnetic_order": "none"}, "notes_on_the_results": {"notes": ["Where the asymmetry is near 1, Vzz's sign and axis say little.", "The remaining notes are on the crystal's structure and ground state.", "The crystal lies 22 meV per atom above another structure of this formula, one from the Materials Project in space group Fddd."]}, "run_times": {"this_property": ["r²SCAN single point with electric field gradients (10 atoms, 200 k-points): 13 s on 4 vCPUs (AMD EPYC)."]}}